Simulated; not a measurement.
{"formula": "Li3BN2", "space_group": "P2_1/c", "property": "point defect", "of": {"defect": "S on N's site", "site": ["N", "4e", 0.4938, 0.2032, 0.1338]}, "method": {"name": "HSE06 supercell at one k-point, with the atoms held where r²SCAN left them after a search in PBEsol, and corrected for its size", "program": "VASP 6.6.1, with our DFT code for the band gap and the permittivities, and pydefect 0.10.1 for the correction"}, "notes": ["Charges from +1 to −1 were calculated, in a supercell of 96 atoms whose images lie 9.7 Å apart. There, at one mean-value k-point, away from Γ, VASP relaxed twelve defect structures with PBEsol, and then, with r²SCAN, the best at each charge that the defect held. A relaxation stops, often at its first step in the second functional, once it is predicted to gain under 4 meV more in the first or 8 meV in the second, and that gain is counted. One that runs out of steps may have up to 50 meV left. The size correction (after Kumagai and Oba) uses a static permittivity of 7.7 to 11.2 by axis. Of two sites it is on the one that is lowest at a charge of +1, by 0.17 eV in PBEsol. Its other charges were started only there, and on another site its levels may differ.", "Only the nearest neighbours are listed, so longer bonds may be left out.", "The remaining notes are on the crystal's structure and ground state.", "The gap in r²SCAN is typically 20 to 30% too narrow, by our tests."], "caution": "Some of these results are doubtful; see the notes after them.", "values": {"host_band_gap_eV": 4.7, "stable_charges": [1, 0, -1], "transition_levels": [{"charges": "+1/0", "above_valence_band_eV": 3.21, "below_conduction_band_eV": 1.5}, {"charges": "0/-1", "above_valence_band_eV": 3.36, "below_conduction_band_eV": 1.35}]}, "structure": {"cell": {"a": 5.105, "b": 7.039, "c": 6.722, "beta": 112.85}, "sites": [["Li", "4e", 0.2428, 0.2078, 0.3136], ["Li", "4e", 0.2487, 0.5126, 0.1247], ["Li", "4e", 0.2503, 0.5167, 0.5012], ["B", "4e", 0.2851, 0.6803, 0.8239], ["N", "4e", 0.0652, 0.5618, 0.7813], ["N", "4e", 0.4938, 0.2032, 0.1338]], "relaxed_in": "r²SCAN", "starting_structure": "a calculated one from the Materials Project"}, "ground_state": {"method": "r²SCAN", "program": "our DFT code", "energy_above_hull_meV_per_atom": 0, "magnetic_order": "none"}, "notes_on_the_results": {"notes": ["VASP then ran HSE06 on three of the defect's structures and on the perfect cell, with the atoms held. Those are the states that were stable in r²SCAN or might become so, and the hybrid hasn't tested any other charge. The valence-band top is the perfect cell's highest level, moved by r²SCAN's step from its k-point to the true top, and the gap of 4.7 eV is HSE06's by our DFT code.", "As the Fermi level rises through the gap, the defect's charge goes from +1 to 0, then −1. (+1/0) lies 3.21 eV above the valence-band top and 1.50 eV below the conduction-band bottom. (0/−1) lies 3.36 eV above the valence-band top and 1.35 eV below the conduction-band bottom.", "Counting from the valence-band top, the study from r²SCAN's energies, in the same gap, has (+1/0) at 3.18 eV; (0/−1) at 3.51 eV.", "At a charge of +1, it has 1 B at 1.71 Å and 4 Li at 2.35 to 2.45 Å, where N had 1 B at 1.33 Å and 4 Li at 1.97 to 2.13 Å. At a charge of 0, with one unpaired electron and 60% of the atoms' spin on one B and one N, it has 1 B at 1.83 Å and 6 Li at 2.30 to 2.58 Å, where N had 1 B at 1.33 Å and 6 Li at 1.97 to 2.50 Å. At a charge of −1, it has 1 B at 2.00 Å and 7 Li at 2.28 to 2.64 Å, where N had 1 B at 1.33 Å and 6 Li at 1.97 to 2.50 Å, and one B atom has moved 1.0 Å off its site.", "The charge 0 is stable by only 0.07 eV, which is within this method's error, so it may not be stable at all. HSE06 often makes so wide a gap too narrow, by a few tenths of an eV or, in the widest, by over 2 eV, so levels may lie further from one edge or both than is given, and one just inside the true gap may be missed."], "on_the_method": {"known_error": "Twenty donors' levels were 0.13 eV from measured ones on average, but the eight deeper than 0.1 eV were 0.3 off and the worst 1.2."}}, "run_times": {"this_property": ["Our DFT code, r²SCAN single point (24 atoms, 48 k-points): 10 s on 4 vCPUs (Intel Xeon).", "Our DFT code, HSE06 single point with band energies (24 atoms, 24 k-points, bands at 3 k-points): 40 s on 16 vCPUs (AMD EPYC).", "Our DFT code, r²SCAN single point with band energies (24 atoms, 90 k-points, bands at 4 k-points): 18 s on 4 vCPUs (AMD EPYC).", "Our DFT code, r²SCAN DFPT Γ-point phonons, permittivity and Born charges with their ground state (24 atoms, 48 k-points, further k-points of its own for the field's response): 36 s on 16 vCPUs (AMD EPYC).", "pydefect, finite-size charge corrections, 14 runs: 2 to 3 s each on 4 vCPUs, summing to 30 s.", "Its runs, timed or not, include those on the perfect crystal, and the semilocal search for the defect's structures."]}}